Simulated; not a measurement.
{"formula": "RuRh4Pd", "space_group": "P4/mmm", "property": "relaxed structure and formation energy", "method": {"name": "r²SCAN", "program": "dft", "known_error": "On alloys and other crystals with few anions or none in our tests, it missed measured formation enthalpies by 0.05 eV per atom and volumes by 1.5% on average. Its competing phases and elements may have used any of our builds. Put on one zero, their energies agreed within 0.13 meV per atom in nine of ten, but about one magnetic run in fifty ended in another state."}, "notes": ["A learned potential took the relaxation's first steps, and DFT finished it. No distortion of lower symmetry was looked for, except any that an order of spins or orbitals brings, so the crystal may be unstable against one.", "The hull is built from a list of measured and predicted phases of these elements, in the same method. Most of those were relaxed by a learned potential and then loosely by DFT, which in a few left the potential's cell as it was.", "In our tests the cohesive energies of 22 transition metals missed by 0.4 eV per atom on average, and a compound carries its elements' errors in proportion.", "The states at the Fermi level are averaged over about 0.1 eV.", "A label such as Rh1 counts that element's sites, in the structure's order.", "The formation energy is relative to hcp Ru, fcc Rh and fcc Pd (ferromagnetic in r²SCAN, unlike the real metal; the moments lower that metal by about 10 meV per Pd atom).", "Our list of phases has no other structure of this formula, so none was compared."], "caution": "Some of these results are doubtful; see the notes after them.", "structure": {"cell": {"a": 2.688, "c": 11.522}, "sites": [["Ru", "1a", 0, 0, 0], ["Rh", "2g", 0, 0, 0.328], ["Rh", "2h", 0.5, 0.5, 0.1624], ["Pd", "1d", 0.5, 0.5, 0.5]], "relaxed_in": "r²SCAN", "before_relaxation": {"source": "a calculated one from the Alexandria database", "space_group": "P4/mmm", "cell": {"a": 2.721, "c": 11.593}, "sites": [["Ru", "1a", 0, 0, 0], ["Rh", "2g", 0, 0, 0.3286], ["Rh", "2h", 0.5, 0.5, 0.1625], ["Pd", "1d", 0.5, 0.5, 0.5]]}}, "values": {"formation_energy_eV_per_atom": 0.05, "energy_above_hull_meV_per_atom": 53, "cohesive_energy_eV_per_atom": 5.31, "band_gap_eV": 0.0, "states_at_fermi_level_per_eV_per_atom": 1.34, "unenhanced_sommerfeld_coefficient_mJ_per_K2_per_mol_of_atoms": 3.17, "density_g_per_cm3": 12.35, "volume_Å3_per_atom": 13.87, "magnetic_order": "ferromagnetic", "kind_of_order_is_decided_in_this_method": false, "net_moment_μB_per_formula_unit": 0.77, "dimensions_of_bonding": 3, "is_polar": false, "nearest_neighbours_Å": {"Ru–Rh": 2.67, "Pd–Pd": 2.69, "Rh–Rh": 2.69}, "neighbours": {"Ru": "8 Rh at 2.67 Å and 4 Ru at 2.69 Å [cuboctahedron]", "Rh1": "8 Rh at 2.69 Å and 4 Pd at 2.75 Å [cuboctahedron]", "Rh2": "4 Ru at 2.67 Å and 8 Rh at 2.69 Å [cuboctahedron]", "Pd": "4 Pd at 2.69 Å and 8 Rh at 2.75 Å [cuboctahedron]"}, "lowest_mixture_of_other_formulas": [{"formula": "RuRh8", "space_group": "I4/mmm", "share_of_atoms": 0.643, "formation_energy_eV_per_atom": -0.002, "structure_is_from": "Alexandria"}, {"formula": "RuRh", "space_group": "P-3m1", "share_of_atoms": 0.191, "formation_energy_eV_per_atom": -0.008, "structure_is_from": "Alexandria"}, {"formula": "Pd", "share_of_atoms": 0.167}], "energy_above_that_mixture_meV_per_atom": 53}, "notes_on_the_results": {"notes": ["The magnetic order is undecided, since the lowest states are too close to rank with confidence. DFT often gives a metal weak moments that the real one lacks, so this one's may not be real."]}, "run_times": {"relaxation_and_ground_state": ["The learned potential PET-MAD, first guess at the structure, which DFT may not use (6 atoms): 15 s on 4 vCPUs (AMD EPYC).", "r²SCAN single point, 13 runs: from 10 s (6 atoms, 98 k-points, spin-polarised) to 36 s (12 atoms, 196 k-points, spin-polarised, light settings) on 4 vCPUs (AMD EPYC), summing to 4.7 min.", "r²SCAN single point, 2 runs (12 atoms, 648 k-points, spin-polarised): 26 to 84 s each on 16 vCPUs (AMD EPYC).", "r²SCAN relaxation, 2 runs (6 atoms, 484 k-points, spin-polarised): 13 s (5 steps) and 13 s (4 steps) on 16 vCPUs (AMD EPYC).", "r²SCAN single point, 5 runs (spin-polarised, light settings): from 47 s (12 atoms, 196 k-points) to 66 s (12 atoms, 200 k-points) on 4 vCPUs (AMD EPYC), summing to 4.5 min.", "r²SCAN single point with band energies (6 atoms, 1,296 k-points, bands at 241 k-points, spin-polarised): 16 s on 16 vCPUs (AMD EPYC).", "Together these used 78 vCPU-minutes."]}}